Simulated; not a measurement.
{"conductor": "CuAl2 (θ phase)", "grain_boundary": "asymmetric 31° boundary (-5 -3 4)/(-3 2 1)", "guest": "O", "series": ["One O atom in each repeat of the asymmetric 31° boundary (-5 -3 4)/(-3 2 1) of CuAl2 (θ phase)"], "method_of_the_energies": "Plane-wave PAW DFT in our DFT code, at 0 K, without vibrations or spin–orbit coupling. The periodic cell has 236 atoms, and two boundaries about 15 Å apart, which an inversion makes alike. r²SCAN relaxed its atoms (to 0.015 eV/Å, on a coarser mesh, and without the program's test for saddles) and its third vector. The energies are single points on a mesh of 18 k-points in the whole zone, in a single layer along the normal, with a Gaussian smearing of 0.15 eV extrapolated to none, and with the search for lower electronic states on. Those in PBEsol and RPBE are on r²SCAN's structures, scaled evenly to each method's own bulk volume. The plane waves fade out smoothly around 540 eV in r²SCAN, 510 eV in PBEsol and 510 eV in RPBE. The segregation energy is the cost of moving the guest to the boundary from the perfect crystal, so a negative one favours the boundary. In the perfect crystal the guest is taken as an added atom, and has the lowest of 2 forms that r²SCAN relaxed, in holes that a learned potential proposed. That cell is fixed, and has 144 sites and 66 k-points. Any of the host's formula units that are gained or lost count at the bulk's energy. The clean boundary has the same cutoffs and k-points.", "method_of_the_resistance": "Landauer transmission at zero bias between two semi-infinite perfect crystals, from plane-wave PAW DFT in our DFT code, in r²SCAN, PBEsol and LAK (the meta-GGA of Lebeda, Aschebrock and Kümmel), all on one structure. The junction's potential comes from a slab of 346 atoms, with about 15 Å or more of each crystal, k-points that span 38 Å or more, a Gaussian smearing of 0.1 eV and no search for lower electronic states. Each crystal's potential comes from a bulk run of its own. The plane waves fade out smoothly around 540 eV in r²SCAN, 510 eV in PBEsol and 570 eV in LAK. The conductance per area, G, is averaged over the electrons' energies at 300 K, with the atoms at rest, and is summed over 42 inequivalent k-points in r²SCAN, on a fixed mesh of 10×8. With G₁ and G₂ the perfect crystals' ballistic conductances, the specific resistance is 1/G − (1/G₁ + 1/G₂)/2, a formula that takes the arriving electrons' directions to be randomised. 1 fΩ m² is 10⁻¹⁵ Ω m². The junction is one boundary of the periodic cell, cut midway to the next on each side, and not relaxed again. The program's second, refined self-consistent run was left out.", "structure_found_by": "The clean boundary is the lowest that r²SCAN relaxed after a search on learned potentials. The learned potential PET-MAD relaxed one O atom in each of 199 of the boundary's holes, which gave 88 unlike sites that lie within 4 Å of its plane and beside a disturbed atom. This series takes that potential's three lowest, and others spread evenly over its ranks. This one was number 1 from the lowest, and r²SCAN relaxed it, with no annealing. The guests repeat with the cell.", "tests": "For three lone O and C atoms at such boundaries in Ru and Cu, finer meshes at the boundary changed the segregation energy by at most 0.025 eV (2.5%). A finer sum over k-points, with 15 Å of each crystal in place of 11, changed the added resistance by at most 3% of itself. Thicker grains weren't tested with a guest. Without one, grains about 1.7 times as thick changed the resistance by 7% in MoSi2, by 4% in Cu and by under 2% in seven other conductors. On 15 ordered grain boundaries in 11 conductors, 25 Å of each crystal in the slab changed the resistance by at most 0.5%. As a second code, SIESTA with TBtrans repeated 21 of our smaller general boundaries and faults in PBEsol, on the same structures and by the same formula. Of those, 9 had guests, and all were drawn at random. Our DFT code's whole resistance differed from SIESTA's by a median 0.9%, and by at most 19%.", "lab_check": "We found no usable measurement of what a known amount of an impurity adds to a boundary's resistance. On elemental metals' clean boundaries this method missed its lab check, as in earlier studies, since real polycrystals resisted up to several times as much. These energies haven't been compared with measurements.", "geometry": {"chosen": "At random, from the boundaries with unlike planes on the two sides that fit a small periodic cell, are turned by over 15° and lie over 10° from a symmetric one. It stands for a general boundary, but isn't a draw from a real film's.", "lower grain": {"plane": "(-5 -3 4)", "along_x": "[1 -3 -1]"}, "upper grain": {"plane": "(-3 2 1)", "along_x": "[-1 -1 -1]"}, "disorientation_deg": 31, "that_smallest_equivalent_rotation's_axis_from_the_boundary's_normal_deg": 90, "largest_strain_of_either_grain_in_the_plane_percent": 0.4, "r²SCAN_lattice_constants_A": [6.001, 6.001, 4.8]}, "guests_per_nm2": 0.91, "segregation_energy_eV": {"r²SCAN": -0.32, "PBEsol": -0.23, "RPBE": -0.31}, "resistance": {"r²SCAN": {"specific_resistance_fOhm_m2": 1.06, "conductance_per_fOhm_m2": 0.4716, "perfect_crystal's_ballistic_conductance_per_fOhm_m2": {"lower grain": 0.962, "upper grain": 0.933}, "percent_of_channels_reflected": {"lower grain": 51.0, "upper grain": 49.4}, "percent_that_must_reflect_for_want_of_a_channel_at_the_same_wavevector_of_this_cell": {"lower grain": 7.0, "upper grain": 4.0}, "change_in_the_resistance_on_every_other_k_point_percent": -0.2}, "PBEsol": {"specific_resistance_fOhm_m2": 1.0, "conductance_per_fOhm_m2": 0.4944, "perfect_crystal's_ballistic_conductance_per_fOhm_m2": {"lower grain": 0.995, "upper grain": 0.964}, "percent_of_channels_reflected": {"lower grain": 50.3, "upper grain": 48.7}, "percent_that_must_reflect_for_want_of_a_channel_at_the_same_wavevector_of_this_cell": {"lower grain": 6.0, "upper grain": 3.0}, "change_in_the_resistance_on_every_other_k_point_percent": 1.2}, "LAK": {"specific_resistance_fOhm_m2": 1.1, "conductance_per_fOhm_m2": 0.46, "perfect_crystal's_ballistic_conductance_per_fOhm_m2": {"lower grain": 0.944, "upper grain": 0.915}, "percent_of_channels_reflected": {"lower grain": 51.2, "upper grain": 49.7}, "percent_that_must_reflect_for_want_of_a_channel_at_the_same_wavevector_of_this_cell": {"lower grain": 7.0, "upper grain": 4.0}, "change_in_the_resistance_on_every_other_k_point_percent": -0.6}}, "its_range_across_methods_as_percent_of_their_mean": 9.1, "resistivity_that_one_such_boundary_across_a_line_every_10_nm_would_add_uOhm_cm": {"r²SCAN": 10.6, "PBEsol": 10.0, "LAK": 11.0}, "the_clean_boundary": {"r²SCAN_energy_J_m2": 0.49, "specific_resistance_fOhm_m2": {"r²SCAN": 0.999, "PBEsol": 0.932, "LAK": 1.03}}, "added_resistance": {"fOhm_m2": {"r²SCAN": 0.065, "PBEsol": 0.07, "LAK": 0.063}, "as_percent_of_the_clean": {"r²SCAN": 6.6, "PBEsol": 7.5, "LAK": 6.1}, "agreement": "Every method has the resistance rise.", "fOhm_m2_on_every_other_k_point": {"r²SCAN": 0.057, "PBEsol": 0.066, "LAK": 0.053}}, "the_boundary": {"about": "In r²SCAN, against the perfect crystal with as many atoms. An atom is disturbed if its dozen or so nearest neighbours lie, as a root mean square, over 0.24 Å from their places on either side, where one of the wrong element counts as missing. Those counts, the distances and the holes are of the host's atoms alone. A guest's neighbours reach to 1.25 times its shortest bond to another element, allowing for the atoms' sizes.", "guests": [{"height_over_the_boundary's_plane_A": 0.1, "neighbours_A": [["Al", 1.79], ["Al", 1.83], ["Al", 1.85]], "Voronoi_volume_A3": 12.4}], "the_guest_in_the_bulk": {"sort": "an added atom", "neighbours_A": [["Al", 1.92], ["Al", 1.92], ["Al", 1.92], ["Al", 1.92]], "Voronoi_volume_A3": 10.6}, "farthest_that_a_host_atom_moved_A": 0.43, "with_the_guests": {"repeat's_area_A2": 110.3, "excess_volume_A3_per_A2": 0.07, "disturbed_atoms_per_nm2": 44.4, "thickness_of_their_layer_A": 7.4, "change_in_pairs_within_2.96_A_per_nm2": {"Al–Al": 22.7, "Al–Cu": -2.7, "Cu–Cu": -0.9}, "shortest_distances_A": {"Al–Al": {"here": 2.61, "in_the_bulk": 2.7}, "Al–Cu": {"here": 2.34, "in_the_bulk": 2.56}, "Cu–Cu": {"here": 2.35, "in_the_bulk": 2.4}}, "roomiest_hole's_distance_to_its_atoms_A": {"here": 2.15, "in_the_bulk": 1.85}}, "clean": {"repeat's_area_A2": 110.3, "excess_volume_A3_per_A2": 0.05, "disturbed_atoms_per_nm2": 42.6, "thickness_of_their_layer_A": 7.5, "change_in_pairs_within_2.96_A_per_nm2": {"Al–Al": 19.9, "Al–Cu": -2.7, "Cu–Cu": -0.9}, "shortest_distances_A": {"Al–Al": {"here": 2.62, "in_the_bulk": 2.7}, "Al–Cu": {"here": 2.34, "in_the_bulk": 2.56}, "Cu–Cu": {"here": 2.35, "in_the_bulk": 2.4}}, "roomiest_hole's_distance_to_its_atoms_A": {"here": 2.13, "in_the_bulk": 1.85}}}, "structure": {"repeat_in_the_plane_A": [[9.7691, 0.0, 0.0], [3.799, 11.289, 0.0]], "lower_crystal": {"fills_the_heights_below_A": 0.0, "vectors_A": [[-9.7691, 0.0, 0.0], [-3.799, -11.289, 0.0], [3.1029, 3.6834, 0.7826]], "atoms_A": [["Cu", 4.945, 4.665, 0.39], ["Cu", 4.364, 6.385, 1.958], ["Al", 1.897, 4.62, -2.565], ["Al", 6.161, 6.907, 0.218], ["Al", 4.988, 5.257, -2.099], ["Al", 3.07, 6.271, -0.249]]}, "atoms_between_A": [["Al", 6.174, 6.905, 0.213], ["Al", 10.506, 5.019, 0.255], ["Cu", 4.935, 4.649, 0.367], ["Cu", 11.71, 10.301, 0.386], ["Al", 6.177, 9.978, 0.55], ["Al", 10.505, 8.08, 0.564], ["Al", 3.821, 8.712, 1.014], ["Al", 9.249, 10.602, 1.019], ["Cu", 1.257, 2.704, 1.176], ["Cu", 8.047, 8.388, 1.191], ["Al", 5.464, 2.313, 1.28], ["Al", 9.812, 0.464, 1.333], ["Al", 8.578, 2.963, 1.757], ["Al", 3.107, 1.096, 1.852], ["Cu", 4.369, 6.395, 1.924], ["Cu", 7.356, 0.718, 1.959], ["Al", 8.59, 6.063, 2.086], ["Al", 3.128, 4.157, 2.106], ["Al", 6.265, 4.761, 2.515], ["Al", 11.662, 6.675, 2.544], ["Cu", 10.458, 4.433, 2.742], ["Cu", 7.452, 10.105, 2.797], ["Al", 6.212, 7.894, 2.86], ["Al", 11.666, 9.725, 2.905], ["Al", 4.986, 10.393, 3.365], ["Al", 9.303, 8.497, 3.419], ["Cu", 6.762, 2.447, 3.467], ["Cu", 3.764, 8.139, 3.492], ["Al", 1.188, 2.135, 3.697], ["Al", 5.557, 0.21, 3.743], ["Al", 4.279, 2.685, 3.991], ["Al", 8.656, 0.848, 4.173], ["Cu", 9.83, 6.167, 4.275], ["Al", 4.256, 5.735, 4.309], ["Cu", 3.018, 0.531, 4.394], ["Al", 8.67, 3.837, 4.418], ["Al", 7.391, 6.46, 4.772], ["Cu", 6.261, 4.199, 4.986], ["Al", 1.827, 4.545, 5.067], ["Al", 11.646, 7.727, 5.129], ["Cu", 13.011, 9.9, 5.129], ["Al", 7.442, 9.528, 5.3], ["Al", 5.117, 8.221, 5.623], ["Al", 10.502, 10.156, 5.851], ["Cu", 9.246, 7.891, 5.929], ["Al", 6.743, 1.885, 5.932], ["Cu", 2.346, 2.269, 6.025], ["Al", 1.242, 0.034, 6.2], ["Al", 4.27, 3.744, 6.372], ["Cu", 5.583, 5.948, 6.405], ["Al", 4.377, 0.68, 6.472], ["Al", 9.704, 2.558, 6.597], ["Al", 9.347, 5.496, 6.646], ["Cu", 8.531, 0.315, 6.82], ["Al", 3.18, 6.225, 6.887], ["Al", 3.193, 8.997, 7.397], ["Al", 7.309, 7.613, 7.458], ["Cu", 8.691, 9.761, 7.568], ["Al", 6.75, 4.381, 7.802], ["Al", 10.727, 7.588, 7.877], ["O", 5.295, 10.953, 7.973], ["Cu", 5.451, 2.289, 8.02], ["Al", 1.652, 4.366, 8.024], ["Cu", 4.985, 7.315, 8.238], ["Al", 3.004, 2.141, 8.53], ["Al", 7.84, 1.926, 8.608], ["Cu", 9.032, 4.125, 8.62], ["Cu", 4.21, 4.463, 8.652], ["Al", 11.054, 10.268, 8.689], ["Al", 6.574, 10.05, 8.83], ["Al", 0.139, 0.021, 9.176], ["Al", 4.964, 0.282, 9.366], ["Cu", 2.786, 6.258, 9.434], ["Cu", 7.716, 6.088, 9.459], ["Al", 8.846, 8.368, 9.74], ["Al", 3.917, 8.457, 9.978], ["Al", 10.14, 5.828, 10.18], ["Cu", 6.428, 8.049, 10.229], ["Cu", 11.262, 8.145, 10.296], ["Al", 10.185, 2.766, 10.302], ["Al", 5.263, 5.861, 10.385], ["Al", 5.289, 2.896, 10.436], ["Al", 2.749, 4.133, 10.841], ["Al", 7.694, 4.031, 10.859], ["Al", 2.707, 1.027, 10.986], ["Cu", 10.132, 10.128, 11.037], ["Cu", 5.303, 10.073, 11.093], ["Al", 7.564, 1.05, 11.125], ["Cu", 0.269, 0.722, 11.703], ["Al", 7.683, 9.773, 11.779], ["Cu", 5.126, 0.728, 11.842], ["Al", 12.506, 9.87, 11.876], ["Al", 7.696, 6.675, 11.962], ["Al", 2.782, 6.717, 11.977], ["Al", 10.027, 7.975, 12.496], ["Al", 5.195, 7.938, 12.508], ["Cu", 3.917, 2.652, 12.564], ["Cu", 8.876, 2.647, 12.602], ["Al", 10.095, 4.862, 12.685], ["Al", 5.197, 4.829, 12.801], ["Al", 1.511, 2.337, 13.279], ["Al", 6.402, 2.363, 13.317], ["Cu", 7.657, 4.577, 13.388], ["Cu", 2.739, 4.581, 13.396], ["Al", 5.315, 10.603, 13.545], ["Al", 10.197, 10.619, 13.56], ["Al", 8.78, 0.558, 14.02], ["Al", 3.865, 0.555, 14.034], ["Cu", 11.325, 6.531, 14.172], ["Cu", 6.458, 6.518, 14.197], ["Al", 7.702, 8.738, 14.265], ["Al", 12.582, 8.745, 14.279], ["Al", 8.892, 6.243, 14.889], ["Al", 4.003, 6.236, 14.894], ["Cu", 5.262, 8.47, 14.965], ["Cu", 10.138, 8.478, 14.967], ["Al", 8.911, 3.179, 15.094], ["Al", 4.005, 3.189, 15.095]], "upper_crystal": {"fills_the_heights_above_A": 15.353, "vectors_A": [[-4.8846, 0.0, 0.0], [1.0856, -11.289, 0.0], [-2.3837, 3.8727, 1.57]], "atoms_A": [["Cu", 6.438, 6.539, 14.177], ["Cu", 5.249, 8.478, 14.96], ["Al", 4.016, 3.185, 15.104], ["Al", 5.171, 7.958, 12.463], ["Al", 5.189, 4.892, 12.679], ["Al", 3.998, 6.251, 14.888]]}}, "run_times": ["relaxations of the guest in the boundary's holes, on the learned potential PET-MAD (236 atoms): 682 s on 32 vCPUs (AMD EPYC).", "r²SCAN relaxation of the boundary with its guest, in our DFT code (236 atoms): 430 s on 16 vCPUs (Intel Xeon).", "r²SCAN single points of the grains' perfect crystals, in our DFT code (6 atoms): 6 s on one H200.", "r²SCAN relaxation of the clean boundary, in our DFT code (234 atoms): 15 s on one H200.", "relaxations of the guest in the perfect crystal's holes, on the learned potential PET-MAD (145 atoms): 331 s on 32 vCPUs (AMD EPYC).", "r²SCAN relaxation of the guest in the perfect crystal, in our DFT code, 2 runs (145 atoms): 13 to 18 s each on one H200.", "r²SCAN single point of the perfect supercell, in our DFT code, 2 runs (144 atoms): 9 to 60 s each on one H200.", "r²SCAN single point of the guest in the perfect crystal, in our DFT code (145 atoms): 54 s on one H200.", "PBEsol relaxation of the bulk, in our DFT code (6 atoms): 36 s on 16 vCPUs (AMD EPYC).", "PBEsol single point of the guest in the perfect crystal, in our DFT code (145 atoms): 36 s on one H200.", "PBEsol single point of the perfect supercell, in our DFT code (144 atoms): 23 s on one H200.", "RPBE relaxation of the bulk, in our DFT code (6 atoms): 35 s on 16 vCPUs (AMD EPYC).", "RPBE single point of the guest in the perfect crystal, in our DFT code (145 atoms): 38 s on one H200.", "RPBE single point of the perfect supercell, in our DFT code (144 atoms): 26 s on one H200.", "r²SCAN single point of the bicrystal with its guests, in our DFT code (236 atoms): 1,379 s on 32 vCPUs (AMD EPYC 9755).", "r²SCAN single points of the grains' perfect crystals, in our DFT code (6 atoms): 16 s on one H100.", "PBEsol single point of the bicrystal with its guests, in our DFT code (236 atoms): 855 s on 32 vCPUs (Intel Xeon).", "PBEsol single points of the grains' perfect crystals, in our DFT code (6 atoms): 13 s on one H100.", "RPBE single point of the bicrystal with its guests, in our DFT code (236 atoms): 658 s on 32 vCPUs (AMD EPYC 9755).", "RPBE single points of the grains' perfect crystals, in our DFT code (6 atoms): 15 s on one H100.", "r²SCAN single point of the bicrystal, in our DFT code (234 atoms): 45 s on one H100.", "PBEsol single point of the bicrystal, in our DFT code (234 atoms): 30 s on one H100.", "RPBE single point of the bicrystal, in our DFT code (234 atoms): 33 s on one H100.", "r²SCAN transmission in our DFT code, 2 runs (345 to 346 atoms): 147 to 157 s each on one H100.", "PBEsol transmission in our DFT code, 2 runs (345 to 346 atoms): 131 s each on one H100.", "LAK transmission in our DFT code, 2 runs (345 to 346 atoms): 161 to 172 s each on one H100.", "r²SCAN relaxation of the boundary with its guests taken out again, in our DFT code (234 atoms): 198 s on 16 vCPUs (AMD EPYC)."]}